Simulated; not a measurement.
{"formula": "Ni2Si", "space_group": "Pnma", "property": "the elastic constants, and the bulk, shear and Young's moduli, in HSE06+D3", "method": {"name": "small strains in HSE06, starting from the crystal as relaxed in HSE06+D3", "program": "dft", "run_in": "HSE06+D3", "as_run": ["The DFT code strained the relaxed crystal in HSE06+D3. Its stresses are corrected for a coarse k-mesh by runs of r²SCAN+rVV10. r²SCAN has next to no gap there, so that correction is rough."], "by_quantity": ["bulk modulus: HSE06+D3, Hill's mean"], "in_general": "The crystal is relaxed in HSE06, with D3 dispersion if its ground state is in HSE06+D3 or has layers, chains or molecules, and strained slightly along each independent direction, in its magnetic order. Each cell's atoms are relaxed on a coarse k-mesh, and r²SCAN's change of stress on a fine one corrects for that, except in magnetic, correlated or nearly gapless insulators. The moduli are Hill's means at 0 K. The DFT code relaxes the crystal and each strained cell's atoms, and gives the stresses. Our own scripts combine them and fit the constants."}, "caution": "Some of these results are doubtful; see the notes after them.", "structure": {"cell": {"a": 4.945, "b": 3.611, "c": 6.866}, "sites": [["Ni", "4c", 0.0417, 0.25, 0.2009], ["Ni", "4c", 0.166, 0.25, 0.5614], ["Si", "4c", 0.215, 0.25, 0.8852]], "relaxed_in": "HSE06+D3", "starting_structure": "a measured one from the Crystallography Open Database"}, "values": {"bulk_modulus_in_HSE06+D3_in_GPa": 232, "shear_modulus_in_HSE06+D3_in_GPa": 85, "Young's_modulus_in_HSE06+D3_in_GPa": 227}, "notes_on_the_results": {"notes": ["The DFT code strained the relaxed crystal in HSE06+D3. Its stresses are corrected for a coarse k-mesh by runs of r²SCAN+rVV10. r²SCAN has next to no gap there, so that correction is rough.", "Elastic constants in GPa (atoms relaxed under strains of about 2%, x along a and y in the plane of a and b): C₁₁ = 247, C₁₂ = 192, C₁₃ = 170, C₂₂ = 414, C₂₃ = 184, C₃₃ = 418, C₄₄ = 79.7, C₅₅ = 79.4, C₆₆ = 104.", "A polycrystal, by Hill's mean: bulk modulus 232 GPa, shear modulus 85.0 GPa, Young's modulus 227 GPa, Poisson's ratio 0.34.", "With 192 k-points on the coarse mesh in place of 108, the bulk and shear moduli are 232 and 84.7 GPa, and single strains' stiffnesses move by up to 5%.", "Held at the hybrid's lattice and not its own, and with its atoms relaxed, r²SCAN+rVV10 gives a bulk modulus of 255 GPa and a shear modulus of 86.0 GPa."], "on_the_method": {"caveats": ["With 192 k-points on the coarse mesh in place of 108, the bulk and shear moduli are 232 and 84.7 GPa, and single strains' stiffnesses move by up to 5%."]}}, "run_times": {"this_calculation": ["r²SCAN+rVV10 relaxation in a fixed cell for the elastic constants, 7 runs (12 atoms, 1,728 k-points): from 2.2 min to 4.5 min (both of those: 5 steps) on 16 vCPUs, summing to 23 min.", "HSE06+D3 relaxation in a fixed cell for the elastic constants, 6 runs (12 atoms, 108 k-points): from 2.6 min (5 steps) to 6.7 min (6 steps) on 16 vCPUs, summing to 26 min.", "r²SCAN+rVV10 single point for the elastic constants, 12 runs (12 atoms): from 13 s (108 k-points) to 32 s (192 k-points) on 4 vCPUs, summing to 4.2 min.", "r²SCAN+rVV10 single point for the elastic constants, 6 runs (12 atoms, 1,728 k-points): 26 to 52 s each on 16 vCPUs, summing to 3.4 min.", "HSE06+D3 single point for the elastic constants, 6 runs (12 atoms, 192 k-points): 1.8 to 6.9 min each on 16 vCPUs, summing to 23 min.", "Together these used 21 vCPU-hours."]}}